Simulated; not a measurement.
{"formula": "Rb2Co(H2P2O7)2·2H2O", "space_group": "P-1", "property": "electric field gradients and quadrupole couplings", "method": {"name": "r²SCAN+U (U = 2.3 eV on Co)", "program": "dft", "known_error": "In our tests on 74 crystals, none a known magnet or with a U, 83 quadrupole couplings lay typically 10% from the measured ones, but small ones can be far off, and in four salts with nearly degenerate d orbitals Fe's Mössbauer splittings were mostly 1.6 to 3 times too large."}, "notes": ["The gradients are for atoms at rest. Vzz is the tensor's principal value of largest size. A coupling is the size of eQVzz/h, for the isotope's tabulated quadrupole moment Q (Stone, IAEA, INDC(NDS)-0833, 2021). A site's number counts its element's sites in the structure's order.", "The gradients are those of the magnetic state, whose order, uneven filling of the orbitals or slight distortion can give a site a gradient or an asymmetry that the structure's symmetry forbids. Where it makes a site's atoms differ, the largest is given. An NQR line leaves out the hyperfine field of that order, which would split it.", "Our tests had no ²H. Where water or a CH₃, NH₃ or NH₄ group turns, a measured coupling is an average, and can be far smaller.", "The remaining notes are on the crystal's structure and ground state.", "In our tests on oxides, the gap in r²SCAN with a U missed measured ones by 0.5 eV on average, and was about as often too wide as too narrow.", "r²SCAN+U can choose the wrong magnetic order, or give one to a crystal that really has none."], "caution": "Some of these results are doubtful; see the notes after them.", "values": {"sites": {"Rb": {"Vzz_1e21_V_per_m2": -3.52, "asymmetry": 0.31, "isotope": "87Rb", "quadrupole_coupling_size_MHz": 11.3, "highest_NQR_line_MHz": 5.76}, "Co": {"Vzz_1e21_V_per_m2": 9.13, "asymmetry": 0.92, "Vzz_axis": "at 65° to its shortest bond (to O)", "isotope": "59Co", "quadrupole_coupling_size_MHz": 92.8, "highest_NQR_line_MHz": 18.1}, "H1": {"Vzz_1e21_V_per_m2": 3.35, "asymmetry": 0.13, "isotope": "2H", "quadrupole_coupling_size_MHz": 0.232, "highest_NQR_line_MHz": 0.181}, "H2": {"Vzz_1e21_V_per_m2": 3.39, "asymmetry": 0.13, "isotope": "2H", "quadrupole_coupling_size_MHz": 0.234, "highest_NQR_line_MHz": 0.183}, "H3": {"Vzz_1e21_V_per_m2": 2.03, "asymmetry": 0.17, "isotope": "2H", "quadrupole_coupling_size_MHz": 0.14, "highest_NQR_line_MHz": 0.111}, "H4": {"Vzz_1e21_V_per_m2": 2.1, "asymmetry": 0.16, "isotope": "2H", "quadrupole_coupling_size_MHz": 0.145, "highest_NQR_line_MHz": 0.114}, "P1": {"Vzz_1e21_V_per_m2": 5.31, "asymmetry": 1.0}, "P2": {"Vzz_1e21_V_per_m2": 5.58, "asymmetry": 0.78}, "O1": {"Vzz_1e21_V_per_m2": -13.4, "asymmetry": 0.73, "isotope": "17O", "quadrupole_coupling_size_MHz": 8.3, "highest_NQR_line_MHz": 2.3}, "O2": {"Vzz_1e21_V_per_m2": 12.6, "asymmetry": 0.56, "isotope": "17O", "quadrupole_coupling_size_MHz": 7.8, "highest_NQR_line_MHz": 2.22}, "O3": {"Vzz_1e21_V_per_m2": 8.47, "asymmetry": 0.3, "isotope": "17O", "quadrupole_coupling_size_MHz": 5.24, "highest_NQR_line_MHz": 1.55}, "O4": {"Vzz_1e21_V_per_m2": 8.33, "asymmetry": 0.2, "isotope": "17O", "quadrupole_coupling_size_MHz": 5.16, "highest_NQR_line_MHz": 1.53}, "O5": {"Vzz_1e21_V_per_m2": 8.21, "asymmetry": 0.32, "isotope": "17O", "quadrupole_coupling_size_MHz": 5.08, "highest_NQR_line_MHz": 1.49}, "O6": {"Vzz_1e21_V_per_m2": 10.9, "asymmetry": 0.79, "isotope": "17O", "quadrupole_coupling_size_MHz": 6.72, "highest_NQR_line_MHz": 1.84}, "O7": {"Vzz_1e21_V_per_m2": 8.41, "asymmetry": 0.49, "isotope": "17O", "quadrupole_coupling_size_MHz": 5.21, "highest_NQR_line_MHz": 1.5}, "O8": {"Vzz_1e21_V_per_m2": 11.3, "asymmetry": 0.82, "isotope": "17O", "quadrupole_coupling_size_MHz": 6.97, "highest_NQR_line_MHz": 1.9}}}, "structure": {"cell": {"a": 6.935, "b": 7.41, "c": 7.742, "alpha": 81.1, "beta": 70.73, "gamma": 85.08}, "sites": [["Rb", "2i", 0.4013, 0.7753, 0.2074], ["Co", "1a", 0, 0, 0], ["H", "2i", 0.1217, 0.1856, 0.6477], ["H", "2i", 0.1156, 0.3202, 0.7901], ["H", "2i", 0.2363, 0.4622, 0.041], ["H", "2i", 0.4251, 0.2351, 0.4181], ["P", "2i", 0.1561, 0.2321, 0.2587], ["P", "2i", 0.2602, 0.6932, 0.745], ["O", "2i", 0.0562, 0.2104, 0.7753], ["O", "2i", 0.0856, 0.7339, 0.6463], ["O", "2i", 0.1918, 0.113, 0.1098], ["O", "2i", 0.2356, 0.158, 0.4151], ["O", "2i", 0.2357, 0.4996, 0.8431], ["O", "2i", 0.2465, 0.4247, 0.1709], ["O", "2i", 0.2519, 0.8376, 0.8637], ["O", "2i", 0.4526, 0.707, 0.5687]], "relaxed_in": "r²SCAN+U (U = 2.3 eV on Co)", "starting_structure": "a calculated one from the Materials Project"}, "ground_state": {"method": "r²SCAN+U", "program": "dft", "energy_above_hull_meV_per_atom": 0, "magnetic_order": "ferromagnetic", "kind_of_order_is_decided_in_this_method": false}, "notes_on_the_results": {"notes": ["By Löwdin's projections, Co's d orbitals hold 7.20 electrons, and dxy + dx²−y² − (dxz + dyz)/2 − dz² is +0.34, with z along the axis of Vzz. These counts move charge from anions to cations, so they compare only between sites with like neighbours, and to about 0.03 electron. A positive imbalance makes Vzz more positive, but uneven p orbitals, which aren't counted, often outweigh it.", "Where the asymmetry is near 1, Vzz's sign and axis say little.", "The remaining notes are on the crystal's structure and ground state.", "The magnetic order is undecided, since the lowest states are too close to rank with confidence.", "The electrons with a U may settle in several states, and this is the lowest that a search found in this cell."]}, "run_times": {"this_property": ["r²SCAN+U single point with electric field gradients (31 atoms, 120 k-points, spin-polarised): 68 s on 16 vCPUs (AMD EPYC).", "r²SCAN+U single point (31 atoms, 120 k-points, spin-polarised): 98 s on 16 vCPUs (AMD EPYC).", "Together these used 44 vCPU-minutes."]}}